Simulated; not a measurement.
{"formula": "Cr2(SO4)3", "space_group": "R-3", "property": "electric field gradients and quadrupole couplings", "method": {"name": "r²SCAN+U (U = 1 eV on Cr)", "program": "dft", "known_error": "In our tests on 74 crystals, none a known magnet or with a U, 83 quadrupole couplings lay typically 10% from the measured ones, but small ones can be far off, and in four salts with nearly degenerate d orbitals Fe's Mössbauer splittings were mostly 1.6 to 3 times too large."}, "notes": ["The gradients are for atoms at rest. Vzz is the tensor's principal value of largest size. A coupling is the size of eQVzz/h, for the isotope's tabulated quadrupole moment Q (Stone, IAEA, INDC(NDS)-0833, 2021). A site's number counts its element's sites in the structure's order.", "The gradients are those of the magnetic state, whose order, uneven filling of the orbitals or slight distortion can give a site a gradient or an asymmetry that the structure's symmetry forbids. Where it makes a site's atoms differ, the largest is given. An NQR line leaves out the hyperfine field of that order, which would split it.", "The remaining notes are on the crystal's structure and ground state.", "In our tests on oxides, the gap in r²SCAN with a U missed measured ones by 0.5 eV on average, and was about as often too wide as too narrow.", "r²SCAN+U can choose the wrong magnetic order, or give one to a crystal that really has none."], "values": {"sites": {"Cr1": {"Vzz_1e21_V_per_m2": 0.016, "asymmetry": 0.0, "isotope": "53Cr", "quadrupole_coupling_size_MHz": 0.058, "highest_NQR_line_MHz": 0.029}, "Cr2": {"Vzz_1e21_V_per_m2": -0.103, "asymmetry": 0.0, "isotope": "53Cr", "quadrupole_coupling_size_MHz": 0.374, "highest_NQR_line_MHz": 0.187}, "S": {"Vzz_1e21_V_per_m2": 1.41, "asymmetry": 0.39, "isotope": "33S", "quadrupole_coupling_size_MHz": 2.36, "highest_NQR_line_MHz": 1.21}, "O1": {"Vzz_1e21_V_per_m2": 15.0, "asymmetry": 0.12, "Vzz_axis": "towards a neighbouring S", "isotope": "17O", "quadrupole_coupling_size_MHz": 9.3, "highest_NQR_line_MHz": 2.78}, "O2": {"Vzz_1e21_V_per_m2": 14.4, "asymmetry": 0.31, "Vzz_axis": "towards a neighbouring S", "isotope": "17O", "quadrupole_coupling_size_MHz": 8.92, "highest_NQR_line_MHz": 2.63}, "O3": {"Vzz_1e21_V_per_m2": 14.5, "asymmetry": 0.22, "Vzz_axis": "towards a neighbouring S", "isotope": "17O", "quadrupole_coupling_size_MHz": 8.98, "highest_NQR_line_MHz": 2.67}, "O4": {"Vzz_1e21_V_per_m2": 14.8, "asymmetry": 0.17, "Vzz_axis": "towards a neighbouring S", "isotope": "17O", "quadrupole_coupling_size_MHz": 9.14, "highest_NQR_line_MHz": 2.73}}}, "structure": {"cell": {"a": 8.139, "c": 22.098}, "sites": [["Cr", "6c", 0, 0, 0.1439], ["Cr", "6c", 0, 0, 0.3484], ["S", "18f", 0.0023, 0.2907, 0.7493], ["O", "18f", 0.0086, 0.8022, 0.1926], ["O", "18f", 0.0373, 0.2071, 0.0889], ["O", "18f", 0.0865, 0.2268, 0.7018], ["O", "18f", 0.0869, 0.2293, 0.4]], "relaxed_in": "r²SCAN+U (U = 1 eV on Cr)", "starting_structure": "a measured one from the Crystallography Open Database"}, "ground_state": {"method": "r²SCAN+U", "program": "dft", "energy_above_hull_meV_per_atom": 0, "magnetic_order": "antiferromagnetic"}, "notes_on_the_results": {"notes": ["By Löwdin's projections, O1's p orbital along the axis of Vzz holds 1.45 electrons, and the two across it 1.79 each on average; O3's p orbital along the axis of Vzz holds 1.44 electrons, and the two across it 1.78 each on average; O4's p orbital along the axis of Vzz holds 1.44 electrons, and the two across it 1.78 each on average. These counts move charge from anions to cations, so they compare only between sites with like neighbours, and to about 0.03 electron. In our tests such counts followed large changes of a gradient, but not always those of about 10%."]}, "run_times": {"this_property": ["r²SCAN+U single point with electric field gradients (34 atoms, 98 k-points, spin-polarised): 38 s on 16 vCPUs (AMD EPYC).", "r²SCAN+U single point (34 atoms, 98 k-points, spin-polarised): 48 s on 16 vCPUs (AMD EPYC).", "Together these used 23 vCPU-minutes."]}}